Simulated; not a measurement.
{"formula": "C7H16N2O4", "space_group": "P2_1", "property": "refractive index and optical absorption", "method": {"name": "r²SCAN+rVV10 by independent particles, moved to HSE06's gap, without excitons, local fields, phonons or spin–orbit coupling", "program": "dft", "known_error": "In our tests on three crystals of molecules or rare-gas atoms the refractive index was 6 to 9% too high, partly because their relaxed cells are denser than the measured ones."}, "notes": ["Local fields, which are strong in a molecule or a molecular ion, would lower the index most along its bonds, and can halve the birefringence, though they hardly changed a carbonate's.", "The onsets rest on HSE06's gap, which is too narrow in such crystals, and leave out excitons, which lower a real edge and so take back much of that error, or reverse it. In our two tests, that gap lay 0.3 and 0.4 eV above the measured edge of absorption.", "The remaining notes are on the crystal's structure and ground state.", "In a crystal of molecules, the gap in r²SCAN+rVV10 was typically 35 to 45% narrower than by G₀W₀ in our tests."], "caution": "The crystal's structure or ground state is in some doubt; see the notes after the results.", "values": {"refractive_index_at_long_wavelengths": 1.59, "electronic_permittivity": 2.53, "refractive_index_at_589_nm": 1.6, "refractive_index_at_589_nm_by_polarisation": {"at 17° from a": 1.54, "at 38° from c": 1.63, "along b": 1.64}, "birefringence_at_long_wavelengths": 0.096, "birefringence_at_589_nm": 0.101, "abbe_number": 59, "onset_of_direct_absorption_at_1_per_μm_eV": 6.4, "onset_above_band_gap_eV": 0.0, "onset_of_direct_absorption_at_10_per_μm_eV": 6.48, "direct_absorption_at_589_nm_per_μm": 0, "efficiency_of_an_ideal_solar_cell_0.5_μm_thick_by_direct_absorption_percent": 0.0}, "structure": {"cell": {"a": 7.747, "b": 7.098, "c": 8.747, "beta": 110.85}, "sites": [["C", "2a", 0.0099, 0, 0.2274], ["C", "2a", 0.1418, 0.7336, 0.4121], ["C", "2a", 0.1334, 0.0909, 0.1433], ["C", "2a", 0.1642, 0.5229, 0.4233], ["C", "2a", 0.1947, 0.5324, 0.8774], ["C", "2a", 0.3377, 0.0771, 0.2434], ["C", "2a", 0.4875, 0.083, 0.7222], ["H", "2a", -0.0036, 0.7075, 0.1689], ["H", "2a", 0.0367, 0.0723, 0.3441], ["H", "2a", 0.0483, 0.4619, 0.4499], ["H", "2a", 0.0946, 0.2393, 0.1249], ["H", "2a", 0.1642, 0.4616, 0.3091], ["H", "2a", 0.1485, 0.8928, -0.0178], ["H", "2a", 0.2915, 0.4891, 0.5239], ["H", "2a", 0.2944, 0.9292, 0.7834], ["H", "2a", 0.3984, 0.176, 0.6283], ["H", "2a", 0.3336, 0.1474, 0.8664], ["H", "2a", 0.3684, 0.1475, 0.3612], ["H", "2a", 0.3815, 0.9309, 0.2675], ["H", "2a", 0.419, 0.1436, 0.1788], ["H", "2a", 0.3844, 0.6532, 0.2069], ["H", "2a", 0.5141, -0.0434, 0.6646], ["H", "2a", 0.4901, 0.9729, 0.9414], ["O", "2a", 0.0898, 0.0158, 0.9828], ["O", "2a", 0.2006, 0.8346, 0.5351], ["O", "2a", 0.242, 0.6979, 0.9245], ["O", "2a", 0.3032, 0.3935, 0.9106], ["N", "2a", 0.0511, 0.8024, 0.2613], ["N", "2a", 0.3926, 0.0297, 0.8352]], "relaxed_in": "r²SCAN+rVV10", "starting_structure": "a measured one from the Crystallography Open Database"}, "ground_state": {"method": "r²SCAN+rVV10", "program": "dft", "energy_above_hull_meV_per_atom": 100, "magnetic_order": "none"}, "notes_on_the_results": {"notes": ["Every transition is moved up by 1.16 eV, which makes the least direct gap 6.40 eV, as in HSE06. That is also its band gap.", "The transition across r²SCAN+rVV10's least direct gap, at Γ, is allowed: its Kane energy 2|p|²/m is 1.00 eV, as a mean over polarisations.", "Some polarisation reaches 1 per μm at 6.40 eV, and at 6.70 eV all of them do, a spread of 0.30 eV. The first polarisation lies nearly perpendicular to the ab plane and the last at 7° from a, 88° apart.", "Up to 13 eV, the mean ε₂, smoothed by 0.1 eV, has peaks of 1.2 at 6.8 eV, 2.3 at 7.9 eV and 1.7 at 10.4 eV.", "The remaining notes are on the crystal's structure and ground state.", "The crystal's relaxation moved far from the starting structure.", "Its volume ends 8% smaller than in the measured structure from which it began. The calculation leaves out thermal and zero-point expansion."]}, "run_times": {"this_property": ["HSE06 single point with band energies (58 atoms, 18 k-points, bands at 7 k-points): 47 s on 16 vCPUs (AMD EPYC).", "r²SCAN+rVV10 single point with independent-particle optics (58 atoms, 36 k-points, 18-point k-mesh for the optics, 200 bands, k·p interpolation between the k-points): 39 s on 16 vCPUs (AMD EPYC).", "r²SCAN+rVV10 single point with independent-particle optics (58 atoms, 36 k-points, 1 k-point for the optics, 87 empty bands): 29 s on 16 vCPUs (AMD EPYC).", "Together these used 31 vCPU-minutes."]}}